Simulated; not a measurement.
{"formula": "CdTcO4", "space_group": "C2/c", "property": "altermagnetism and spin splitting", "method": {"name": "r²SCAN", "program": "dft", "known_error": "Its classing of a given order agreed with a second analysis for all 137 antiferromagnets in our tests, so it is as sure as the calculated order and structure."}, "notes": ["These values belong to the calculated collinear order, which may well not be the real one, and another order would have others.", "The remaining notes are on the crystal's structure and ground state.", "r²SCAN can choose the wrong magnetic order, or give one to a crystal that really has none."], "caution": "The crystal's structure or ground state is in some doubt; see the notes after the results.", "structure": {"cell": {"a": 6.991, "b": 11.345, "c": 4.96, "beta": 131.66}, "sites": [["Cd", "4e", 0, 0.132, 0.25], ["Tc", "4e", 0, 0.6057, 0.25], ["O", "8f", 0.1541, 0.2995, 0.6612], ["O", "8f", 0.2376, 0.4619, 0.1837]], "relaxed_in": "r²SCAN", "starting_structure": "a calculated one from the Open Quantum Materials Database"}, "values": {"is_altermagnet": false, "largest_spin_moment_within_a_sphere_μB": 0.39}, "ground_state": {"method": "r²SCAN", "program": "dft", "energy_above_hull_meV_per_atom": 11, "magnetic_order": "antiferromagnetic", "kind_of_order_is_decided_in_this_method": false}, "notes_on_the_results": {"notes": ["In the calculated order, spins are opposed in all of the Tc–Tc pairs at 3.45 Å and in all at 4.19 Å. The real crystal's pattern can be another.", "It isn't an altermagnet, since an inversion takes one spin's atoms to the other's, which makes the two spins' bands the same at every k-point. None of the orders that were searched is one.", "The remaining notes are on the crystal's structure and ground state.", "The crystal's relaxation began in space group I4_1/a with 12 atoms in the primitive cell, and didn't keep that symmetry.", "The magnetic order is undecided, since the states that were compared may fill their orbitals differently.", "Without a U, the gap in r²SCAN of a compound with moments on an open d shell can be several times too narrow."]}}